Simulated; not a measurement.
{"material": "Ru(0001) on SrF₂(110) (fluorite structure)", "family": "metal films on oxides and halides", "design": {"metal": "Ru(0001)", "substrate": "SrF2(110)"}, "interface": "Ru(0001) on SrF₂(110) (fluorite structure)", "metal_structure": "hcp", "model": "A clean film on a clean face, at 0 K. It is strained to a common cell with at least six of its atoms to a layer, and never to a smaller one or a multiple of that, even where the two lattices match, so it usually meets the face at many different sites. The work of adhesion is the work to part them, or twice the metal's surface energy if that is less. The contact angle follows from it by the Young–Dupré equation.", "method": "r²SCAN+rVV10 with PAW at 450 eV, in the DFT code. The learned potential PET-MAD searched for the face's reconstruction and the film's placing, and DFT relaxed the lowest that it found, with the ceramic's lower half held and the film's outer layers rigid. There is no dipole correction. Each material's crystal and surface energy, and an insulator's band edges, were calculated once beforehand, and aren't among this design's timed runs.", "check_against_measurements": {"summary": "The work of adhesion was compared with published wetting, mostly read at second hand (Harding 1970, Ogino 1973, Li 1992, Gladkikh 2015, and others). Nearly all is of liquid drops, whose works were divided by 0.78, the median ratio of the liquids' measured tensions to the calculated surface energies. On 46 pairs, changes were 0.73 J/m² off, against 0.84 for predicting none, but changes of substrate alone were no better than predicting none, and Fe, Co and Ni on silica came out about 1 J/m² too low. So the least change is supported only for a change of metal. A single contact angle, fitted to all pairs, does better, at 0.60. Pairs that reacted in the laboratory were left out, though some are allowed here, such as Ti on MgO. The angle was not scored, and the height and the barrier are unchecked. Three pairs that were found later, on Y₂O₃ and BaTiO₃, were missed by 0.4 to 0.6 J/m², and leave those figures nearly as they are. Only 16 of the listed crystals were compared, so the rest are unchecked, as are films of Sb, Bi and compounds.", "properties": {"work of adhesion": {"bar": "missed, with an error in a change of 0.73 J/m² where at most 0.45 was allowed, and 73% of signs right where 80% were needed", "least_change_taken_as_resolved": "0.8 J/m²"}}, "failed": {"a work of adhesion's change between two substrates": "an error in a change of 0.68 J/m², against a bar of 0.45 and 0.60 for predicting no change"}}, "caution": "Some of these results are doubtful; see the notes after them.", "work_of_adhesion_J_per_m2": 0.54, "work_to_part_J_per_m2": 0.54, "work_to_part_before_sides_relax_J_per_m2": 0.74, "work_to_part_by_PET_MAD_J_per_m2": 0.28, "given_back_as_sides_relax_J_per_m2": {"film": 0.04, "ceramic": 0.16}, "contact_angle_degrees": 146, "metal_surface_energy_J_per_m2": 3.24, "ceramic_surface_energy_mean_of_both_faces_J_per_m2": 0.75, "first_layer_above_highest_ceramic_atom_angstrom": 2.28, "first_layer_to_nearest_ceramic_atom": {"Ru–F": {"least_angstrom": 2.2, "mean_angstrom": 3.23, "film_atoms": 15, "film_atoms_near_the_least": 2, "near_means_within_angstrom": 0.35}, "Ru–Sr": {"least_angstrom": 3.12, "mean_angstrom": 3.73, "film_atoms": 15, "film_atoms_near_the_least": 4, "near_means_within_angstrom": 0.35}}, "in_the_top_angstrom_of_a_cell_of_the_bare_face": "2 F and 1 Sr", "area_angstrom2": 93.9, "film_principal_strains": [0.0079, -0.0125], "angle_as_laid_between_film_shortest_in_plane_bond_and_face_shortest_repeat_degrees": 25.2, "k_mesh": [4, 2, 1], "electron_barrier_with_HSE06_edges_eV": 3.98, "ceramic_HSE06_gap_on_its_mesh_eV": 9.11, "barrier_range_over_the_middle_atoms_eV": 0.4, "barrier_definition": "The bulk's HSE06 conduction edge, lined up on the electrostatic potential at the slab's middle atoms, less the slab's r²SCAN+rVV10 Fermi level. The range is the span of those atoms' line-ups. That span is between single sites of a thin, relaxed slab, and isn't the mean's error. In 173 test designs the innermost atoms alone moved the mean by at most about 0.25 eV.", "bulk_HSE06_and_r2SCAN_edges_seconds_on_16_CPUs": 8, "structure_relaxed_by_PET_MAD": {"cell_angstrom": [[4.075, 5.763, 0.0], [-12.226, 5.763, 0.0], [0.0, 0.0, 28.611]], "elements": ["F", "F", "F", "F", "Sr", "Sr", "Sr", "Sr", "F", "F", "F", "F", "F", "F", "F", "F", "Sr", "Sr", "Sr", "Sr", "F", "F", "F", "F", "F", "F", "F", "F", "Sr", "Sr", "Sr", "Sr", "F", "F", "F", "F", "F", "F", "F", "F", "Sr", "Sr", "Sr", "Sr", "F", "F", "F", "F", "F", "F", "F", "F", "Sr", "Sr", "Sr", "Sr", "F", "F", "F", "F", "Ru", "Ru", "Ru", "Ru", "Ru", "Ru", "Ru", "Ru", "Ru", "Ru", "Ru", "Ru", "Ru", "Ru", "Ru", "Ru", "Ru", "Ru", "Ru", "Ru", "Ru", "Ru", "Ru", "Ru", "Ru", "Ru", "Ru", "Ru", "Ru", "Ru", "Ru", "Ru", "Ru", "Ru", "Ru", "Ru", "Ru", "Ru", "Ru", "Ru", "Ru", "Ru", "Ru", "Ru", "Ru", "Ru", "Ru", "Ru", "Ru", "Ru", "Ru", "Ru", "Ru", "Ru", "Ru", "Ru", "Ru", "Ru", "Ru", "Ru"], "positions_angstrom": [[-6.113, 10.173, 5.5], [-6.113, 4.409, 5.5], [2.038, 4.409, 5.5], [-2.037, 4.409, 5.5], [-8.151, 5.767, 5.627], [-4.076, 5.767, 5.627], [-0.001, 0.003, 5.627], [-0.001, 5.767, 5.627], [-6.112, 7.124, 5.502], [-2.037, 7.124, 5.502], [-10.187, 7.124, 5.502], [-2.037, 1.361, 5.502], [-8.151, 7.207, 7.546], [-4.076, 7.207, 7.546], [-0.001, 1.444, 7.546], [-0.001, 7.207, 7.546], [-6.116, 8.648, 7.472], [-6.116, 2.885, 7.472], [2.035, 2.885, 7.472], [-2.04, 2.885, 7.472], [-8.151, 10.085, 7.543], [-8.151, 4.322, 7.543], [-0.001, 4.322, 7.543], [-4.076, 4.322, 7.543], [-6.113, 10.086, 9.581], [-6.113, 4.322, 9.581], [2.038, 4.322, 9.581], [-2.038, 4.322, 9.581], [-8.151, 5.763, 9.581], [-4.075, 5.763, 9.581], [0.0, 0.0, 9.581], [0.0, 5.763, 9.581], [-6.113, 7.204, 9.581], [-2.038, 7.204, 9.581], [-10.188, 7.204, 9.581], [-2.038, 1.441, 9.581], [-8.274, 7.184, 11.735], [-4.054, 7.225, 11.598], [0.085, 1.408, 11.705], [0.006, 7.205, 11.587], [-6.113, 8.648, 11.662], [-6.089, 2.836, 11.592], [2.013, 2.924, 11.598], [-2.039, 2.88, 11.675], [-8.17, 10.065, 11.601], [-8.031, 4.341, 11.737], [-0.007, 4.316, 11.585], [-4.163, 4.353, 11.706], [-6.112, 10.184, 13.568], [-5.968, 4.542, 14.484], [1.99, 4.272, 13.636], [-2.029, 4.417, 13.587], [-8.152, 5.768, 13.71], [-4.0, 5.854, 13.625], [4.001, 5.677, 13.629], [0.001, 5.756, 13.568], [-6.112, 7.098, 13.545], [-1.981, 7.25, 13.631], [-10.327, 7.006, 14.47], [-2.045, 1.336, 13.583], [-11.143, 12.341, 16.769], [-11.405, 15.017, 16.754], [-8.729, 11.166, 16.793], [-9.005, 13.875, 16.747], [-9.269, 16.552, 16.766], [-6.258, 10.011, 16.737], [-6.522, 12.726, 16.647], [-6.806, 15.438, 16.736], [-3.841, 8.853, 16.764], [-4.091, 11.554, 16.814], [-4.35, 14.266, 16.761], [-1.384, 7.689, 16.734], [-1.672, 10.398, 16.65], [-1.932, 13.115, 16.735], [0.542, 11.95, 16.794], [-10.261, 11.058, 18.837], [-10.527, 13.753, 18.836], [-7.806, 9.902, 18.826], [-8.066, 12.607, 18.796], [-8.347, 15.283, 18.812], [-5.367, 8.754, 18.815], [-5.66, 11.456, 18.806], [-5.918, 14.123, 18.796], [-2.92, 7.605, 18.838], [-3.173, 10.281, 18.815], [-3.462, 12.99, 18.837], [-12.704, 12.219, 18.81], [-0.756, 9.148, 18.78], [-1.033, 11.815, 18.793], [-10.802, 16.431, 18.843], [-11.159, 12.334, 20.983], [-11.431, 15.023, 20.983], [-8.714, 11.181, 20.983], [-8.986, 13.871, 20.983], [-9.257, 16.56, 20.983], [-6.269, 10.028, 20.983], [-6.54, 12.718, 20.983], [-6.812, 15.408, 20.983], [-3.824, 8.876, 20.983], [-4.095, 11.565, 20.983], [-4.367, 14.255, 20.983], [-1.378, 7.723, 20.983], [-1.65, 10.413, 20.983], [-1.922, 13.102, 20.983], [0.524, 11.95, 20.983], [-10.253, 11.053, 23.111], [-10.525, 13.743, 23.111], [-7.808, 9.9, 23.111], [-8.08, 12.59, 23.111], [-8.352, 15.28, 23.111], [-5.363, 8.748, 23.111], [-5.635, 11.437, 23.111], [-5.906, 14.127, 23.111], [-2.918, 7.595, 23.111], [-3.19, 10.285, 23.111], [-3.461, 12.974, 23.111], [-12.698, 12.206, 23.111], [-0.744, 9.132, 23.111], [-1.016, 11.822, 23.111], [-10.797, 16.432, 23.111]]}, "structure_relaxed_by_DFT": {"cell_angstrom": [[4.075, 5.763, 0.0], [-12.226, 5.763, 0.0], [0.0, 0.0, 28.611]], "elements": ["F", "F", "F", "F", "Sr", "Sr", "Sr", "Sr", "F", "F", "F", "F", "F", "F", "F", "F", "Sr", "Sr", "Sr", "Sr", "F", "F", "F", "F", "F", "F", "F", "F", "Sr", "Sr", "Sr", "Sr", "F", "F", "F", "F", "F", "F", "F", "F", "Sr", "Sr", "Sr", "Sr", "F", "F", "F", "F", "F", "F", "F", "F", "Sr", "Sr", "Sr", "Sr", "F", "F", "F", "F", "Ru", "Ru", "Ru", "Ru", "Ru", "Ru", "Ru", "Ru", "Ru", "Ru", "Ru", "Ru", "Ru", "Ru", "Ru", "Ru", "Ru", "Ru", "Ru", "Ru", "Ru", "Ru", "Ru", "Ru", "Ru", "Ru", "Ru", "Ru", "Ru", "Ru", "Ru", "Ru", "Ru", "Ru", "Ru", "Ru", "Ru", "Ru", "Ru", "Ru", "Ru", "Ru", "Ru", "Ru", "Ru", "Ru", "Ru", "Ru", "Ru", "Ru", "Ru", "Ru", "Ru", "Ru", "Ru", "Ru", "Ru", "Ru", "Ru", "Ru"], "positions_angstrom": [[-6.113, 10.173, 5.5], [-6.113, 4.409, 5.5], [2.038, 4.409, 5.5], [-2.037, 4.409, 5.5], [-8.151, 5.767, 5.627], [-4.076, 5.767, 5.627], [-0.001, 0.003, 5.627], [-0.001, 5.767, 5.627], [-6.112, 7.124, 5.502], [-2.037, 7.124, 5.502], [-10.187, 7.124, 5.502], [-2.037, 1.361, 5.502], [-8.151, 7.207, 7.546], [-4.076, 7.207, 7.546], [-0.001, 1.444, 7.546], [-0.001, 7.207, 7.546], [-6.116, 8.648, 7.472], [-6.116, 2.885, 7.472], [2.035, 2.885, 7.472], [-2.04, 2.885, 7.472], [-8.151, 10.085, 7.543], [-8.151, 4.322, 7.543], [-0.001, 4.322, 7.543], [-4.076, 4.322, 7.543], [-6.113, 10.086, 9.581], [-6.113, 4.322, 9.581], [2.038, 4.322, 9.581], [-2.038, 4.322, 9.581], [-8.151, 5.763, 9.581], [-4.075, 5.763, 9.581], [0.0, 0.0, 9.581], [0.0, 5.763, 9.581], [-6.113, 7.204, 9.581], [-2.038, 7.204, 9.581], [-10.188, 7.204, 9.581], [-2.038, 1.441, 9.581], [-8.274, 7.188, 11.711], [-4.055, 7.231, 11.583], [0.081, 1.414, 11.68], [0.004, 7.213, 11.566], [-6.116, 8.646, 11.668], [-6.089, 2.844, 11.606], [2.01, 2.922, 11.61], [-2.04, 2.883, 11.679], [-8.176, 10.063, 11.585], [-8.032, 4.341, 11.712], [-0.007, 4.317, 11.568], [-4.161, 4.354, 11.681], [-6.119, 10.216, 13.524], [-5.976, 4.518, 14.458], [1.979, 4.281, 13.616], [-2.034, 4.434, 13.551], [-8.155, 5.764, 13.684], [-4.003, 5.85, 13.61], [3.995, 5.685, 13.609], [-0.004, 5.767, 13.545], [-6.118, 7.083, 13.526], [-1.987, 7.256, 13.613], [-10.335, 7.03, 14.453], [-2.048, 1.338, 13.553], [-11.149, 12.336, 16.749], [-11.408, 15.017, 16.739], [-8.722, 11.166, 16.784], [-9.005, 13.871, 16.739], [-9.271, 16.549, 16.746], [-6.261, 10.014, 16.72], [-6.517, 12.72, 16.644], [-6.804, 15.433, 16.72], [-3.84, 8.861, 16.753], [-4.092, 11.557, 16.806], [-4.349, 14.268, 16.75], [-1.382, 7.69, 16.721], [-1.67, 10.403, 16.646], [-1.935, 13.107, 16.717], [0.541, 11.955, 16.78], [-10.262, 11.056, 18.8], [-10.529, 13.752, 18.8], [-7.812, 9.901, 18.806], [-8.077, 12.6, 18.787], [-8.351, 15.282, 18.795], [-5.365, 8.75, 18.774], [-5.651, 11.445, 18.79], [-5.914, 14.127, 18.789], [-2.921, 7.6, 18.814], [-3.187, 10.286, 18.805], [-3.468, 12.984, 18.82], [-12.707, 12.213, 18.779], [-0.75, 9.139, 18.773], [-1.026, 11.819, 18.779], [-10.807, 16.432, 18.818], [-11.158, 12.327, 20.924], [-11.43, 15.017, 20.924], [-8.713, 11.175, 20.924], [-8.985, 13.864, 20.924], [-9.257, 16.554, 20.924], [-6.268, 10.022, 20.924], [-6.54, 12.712, 20.924], [-6.812, 15.401, 20.924], [-3.823, 8.869, 20.924], [-4.095, 11.559, 20.924], [-4.366, 14.248, 20.924], [-1.378, 7.717, 20.924], [-1.65, 10.406, 20.924], [-1.921, 13.096, 20.924], [0.524, 11.943, 20.924], [-10.253, 11.047, 23.052], [-10.524, 13.736, 23.052], [-7.808, 9.894, 23.052], [-8.079, 12.584, 23.052], [-8.351, 15.273, 23.052], [-5.362, 8.741, 23.052], [-5.634, 11.431, 23.052], [-5.906, 14.12, 23.052], [-2.917, 7.589, 23.052], [-3.189, 10.278, 23.052], [-3.461, 12.968, 23.052], [-12.698, 12.199, 23.052], [-0.744, 9.126, 23.052], [-1.016, 11.815, 23.052], [-10.796, 16.426, 23.052]]}, "notes_on_the_results": {"warnings": ["The ceramic's top, from which the height is taken, is at its highest F, and 0.81 Å above the bare face's. Of the atoms in its outer 1 Å, 2 of 8 F have risen by 0.81 to 0.82 Å, 1 of 4 Sr has risen by 0.16 Å and 2 of 8 F have sunk by 0.11 Å. The rest have kept their heights within 0.1 Å."]}, "run_times": ["search of a film's placings with PET-MAD (120 atoms): 207 s on 16 vCPUs (AMD EPYC).", "r²SCAN+rVV10 relaxation of a slab, 5 runs (60 to 120 atoms): 39 to 381 s each on 16 vCPUs (AMD EPYC).", "r²SCAN+rVV10 levels of a slab (120 atoms): 77 s on 16 vCPUs (AMD EPYC)."]}